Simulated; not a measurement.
{"formula": "Ba2Sr6PdAu", "space_group": "Fm-3m", "property": "Bader charges", "method": {"name": "r²SCAN, with Bader's analysis of an all-electron density by linearised augmented plane waves (LAPW), on the structure that was relaxed by PAW", "program": "The DFT code, after a first analysis in the DFT code", "known_error": "LAPW is used since a first analysis by PAW showed a very flat density between the atoms. There a small change of the density can create, remove or multiply the electrons outside the atoms, and the DFT code warns that even a small error or strain can change an atom's charge by over 1 e. We give no figure for LAPW's own error, and these values are for one functional, one volume and one k-mesh, and for its default basis. A larger basis can still change or remove a faint maximum."}, "notes": ["A Bader charge is not an oxidation state: in a salt it's usually smaller, and in an alloy it also counts how the atoms share the space.", "Our own script averages the atoms' charges, and gives any maximum of the density on a bond between two like atoms of a non-metal or metalloid to those atoms.", "Electrons between the atoms, as in an electride, count as an atom's unless the density has a maximum there.", "The values leave out spin–orbit coupling."], "values": {"mean_charges_e": {"Ba": 0.36, "Sr": 0.7, "Pd": -2.57, "Au": -2.35}, "mean_basin_volumes_Å3": {"Ba": 57.2, "Sr": 40.2, "Pd": 61.0, "Au": 61.5}}, "structure": {"cell": {"a": 12.409}, "sites": [["Ba", "8c", 0.25, 0.25, 0.25], ["Sr", "24e", 0.2469, 0, 0], ["Pd", "4a", 0, 0, 0], ["Au", "4b", 0.5, 0.5, 0.5]], "relaxed_in": "r²SCAN", "starting_structure": "a calculated one from the Alexandria database"}, "ground_state": {"method": "r²SCAN", "program": "dft", "energy_above_hull_meV_per_atom": null, "magnetic_order": null}, "notes_on_the_results": {"notes": ["LAPW finds no maxima of the density that belong to no atom, but a small change of the density could create some.", "A run by PAW on the same build, with a cutoff of 700 eV, has no electrons outside the atoms, and the same charges within 0.01 e."]}, "run_times": {"this_property": ["r²SCAN single point with Bader charges (10 atoms, 6×6×6 k-mesh): 29 s on 4 vCPUs (AMD EPYC).", "r²SCAN all-electron LAPW single point with Bader charges (10 atoms, 6×6×6 k-mesh): 76 s on 4 vCPUs (Intel Xeon).", "r²SCAN single point with Bader charges (10 atoms, 6×6×6 k-mesh, 700 eV cutoff): 32 s on 4 vCPUs (Intel Xeon).", "Together these used 9.1 vCPU-minutes."]}}